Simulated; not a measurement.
{"formula": "Cu2MgSiTe4", "space_group": "I-42m", "property": "pair of antisites", "of": {"defect": "Cu and Mg on each other's sites", "charge": 0}, "method": {"name": "r²SCAN+rVV10 supercell, relaxed in a fixed cell", "program": "dft", "known_error": "It wasn't checked against measurement; in our tests larger cells changed it by up to 0.52 eV, and may change it by more where the two atoms aren't neighbours or leave their sites."}, "notes": ["Two nearby atoms of unlike elements, from among Cu, Mg, Si and Te, were exchanged in a supercell of 64 atoms that repeats every 12.2 Å, and all atoms were relaxed in the fixed cell.", "Only the neutral defect was calculated, though in a crystal with a gap a charged one may cost less.", "The values leave out spin–orbit coupling.", "The remaining notes are on the crystal's structure and ground state.", "r²SCAN+rVV10 puts Cu's and Ag's filled d levels too high, so such a compound's gap is typically 0.6 to 1.1 eV too narrow, and can close.", "With spin–orbit coupling a gap in r²SCAN+rVV10 is usually too narrow, so it needn't be nearer the real one than the gap without."], "values": {"energy_to_exchange_two_nearby_atoms_eV": 0.28}, "structure": {"cell": {"a": 6.11, "c": 11.741}, "sites": [["Cu", "4d", 0, 0.5, 0.25], ["Mg", "2a", 0, 0, 0], ["Si", "2b", 0, 0, 0.5], ["Te", "8i", 0.232, 0.232, 0.3667]], "relaxed_in": "r²SCAN+rVV10", "starting_structure": "a calculated one, made by putting other elements into a structure from the Materials Project or the Crystallography Open Database and relaxing it with the learned potential PET-OMat"}, "ground_state": {"method": "r²SCAN+rVV10", "program": "dft", "energy_above_hull_meV_per_atom": 25, "magnetic_order": "none"}, "notes_on_the_results": {"notes": ["The cheapest pair that stays exchanged is Cu–Mg (4.24 Å), whose exchange takes 0.28 eV.", "The mean distance to the atoms that were nearest to each site goes from 2.56 to 2.76 Å with Mg on Cu's site (4 Te) and from 2.80 to 2.60 Å with Cu on Mg's site (4 Te).", "The crystal's gap in r²SCAN+rVV10 is 1.02 eV, and the swap leaves no level deep in it, and no free electrons or holes.", "A learned potential (PET-OMat) gave DFT its first guesses, and found no other low minimum by pushing the atoms around this pair, leaving aside any in which it goes back. Also relaxed: Cu–Te (4.89 Å) from a pushed guess, 3.76 eV higher; Cu–Te (4.89 Å) from its first guess, 4.03 eV higher; Cu–Te (4.99 Å), 4.62 eV higher; Cu–Te (5.16 Å), 4.71 eV higher. Cu–Te (2.56 Å) doesn't count, since on relaxing one of the two atoms goes back to its own site. Further pairs were relaxed only with that potential, which puts Mg–Si (4.32 Å), Cu–Si (4.24 Å), Si–Te (2.54 Å) and Mg–Te (2.80 Å) higher, though it can misrank them."]}, "run_times": {"this_property": ["The learned potential PET-OMat, relaxations of a supercell with an antisite pair, 2 runs (64 atoms): 26 s (6 defect positions) and 69 s (3 defect positions) on 16 vCPUs (AMD EPYC).", "r²SCAN+rVV10 relaxation in a fixed cell, 8 runs (64 atoms, 9 k-points): from 54 s (5 steps) to 7.8 min (23 steps) on 16 vCPUs, summing to 22 min.", "r²SCAN+rVV10 single point, 14 runs (64 atoms): from 82 s (9 k-points, spin-polarised) to 3.3 min (16 k-points) on 16 vCPUs, summing to 31 min.", "r²SCAN+rVV10 single point, 2 runs (8 atoms): 9 s (72 k-points) and 17 s (128 k-points) on 4 vCPUs (Intel Xeon).", "Together these used 15 vCPU-hours.", "Its runs, timed or not, include those on the perfect crystal."]}}